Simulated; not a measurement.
{"step": "SiH3Cl* → SiH3* + Cl*", "covered_by": "PF3*, 5 in the cell, or 3.7 a nm²", "face": "Mo₃Si(110)", "about": "Part of a network of reactions for the thermal atomic layer deposition of Mo3Si on itself. The slab was cut from the crystal at rev-vdW-DF2's lattice (a = 4.891 Å), and is 6.7 Å thick, with its lowest 44% of atoms held and Si outermost. In rev-vdW-DF2 it had the lowest surface energy of 15 endings of 5 low-index faces that aren't polar, each in its smallest cell, at chemical potentials midway between those of the film's equilibria with its two neighbouring solids. In rev-vdW-DF2's tests of this slab with Cl, CO and an adatom, a finer k-mesh than the energies' moved an energy of adsorption by up to 0.008 eV (0.5%), a wider cell (where the site was the same) by 0.005 eV (0.3%), and more held layers by 0.05 eV (3.1%), where the percentages are of those energies' mean size.", "method": "Plane-wave PAW DFT in our DFT code. rev-vdW-DF2 made the structures and vibrations, from starts that learned potentials proposed, and r²SCAN+rVV10, optB88-vdW and RPBE are single points on those structures. optB88-vdW is close kin to rev-vdW-DF2, so their agreement shows little. RPBE has no dispersion, so it binds large fragments too weakly, to the slab and to each other. A star marks what is adsorbed. Energies are electronic, with no zero-point energy unless they say so. PET-MAD ran with D3 dispersion. The slab is Mo48Si24, with its lowest 32 atoms held, in a cell of 1.35 nm² by 22.5 Å, with a dipole correction. Its k-mesh is 2×2 shifted for structures and 3×3 shifted for energies, which are extrapolated from a Gaussian smearing of 0.2 eV. Each energy had a search for lower electronic states. rev-vdW-DF2's also tested for a magnet, and the other methods have spin only where it found one. In a bond or a structure the slab's atoms are marked (s) and the layer's (l), and z is from the slab's highest atom under the layer alone. Atoms count as bonded within 1.22 times the sum of their covalent radii plus 0.1 Å, and hollows of different stacking aren't told apart. Wavenumbers are with the slab held still, so by the reduced mass the stretch of a bond to one of its atoms is too low, by up to about half where that atom is much the lighter. The layer is held still too, so the stretch of a heavy atom's bond to one of its light atoms can be several times too low. The layer's copies are spectators, and whatever the equation names is added to them. Every structure has that same count, which stay whole on the slab but are arranged anew, and its energy is taken against the layer alone, as its own search arranged it, which needn't be the lowest way. What is added can squeeze the spectators into the rest of a small cell, which can cost more than on a wide face at this coverage. Only a metal atom that is added, bare or in a complex, may bond to spectators, and not if one of its ligands is their like. Any other bond to one counts as another species, and so as another step. Whether such a layer would form, or last at a process's temperature, isn't tested here. Each reactant and product is at its lowest found, in a cell of its own with the whole layer. But SiH3Cl* was sought by landing the free molecule, so a lower form may lie behind a barrier. A path may pass through such a form, and the values still count from the given one.", "the_layer_alone_in_rev-vdW-DF2": {"copies_by_their_bonds": {"P to 1 Mo": 5}}, "search": "The learned potential PET-MAD began 18 scans and 40 guesses with the bonds half made, tried tops in 80 further arrangements of the spectators, and refined the lowest. Another search began from a low pose of SiH3Cl* that DFT had relaxed. DFT tried only the lowest few paths, and a lower one may exist. Moves between sites, of the spectators too, are taken to be faster than the step.", "known_errors": ["Against 15 barriers of small molecules on Ru, Rh, Ir and NiAl, derived from measurements (three are those of functionals that match molecular beams, one of them RPBE), the mean absolute error was 0.41 eV (46% of the mean size) in rev-vdW-DF2, 0.50 (55%) in r²SCAN+rVV10, 0.35 (39%) in optB88-vdW and 0.16 (18%) in RPBE. On average rev-vdW-DF2 put the 7 from the gas 0.56 eV (77%) too low, the 5 splittings on the surface 0.29 eV (31%) too low and the 3 recombinations 0.28 eV (22%) too high. In rev-vdW-DF2, 29 differences between them of over 0.2 eV (0.87 on average) were 58% off, and 86% had the right sign. So rev-vdW-DF2 missed our pass mark (0.2 eV and 25%, with differences under 50% off and 85% right in sign). RPBE met it. Trends between faces are barely tested. No measured case had a halogen, a precursor or a large ligand, or was on Mo or a silicide.", "That check is of clean faces. Among spectators only two values were checked, water's binding among O on Ru and CO's barrier to burning among O on Rh (with 0.44 of a layer, against the measured 0.5), and the mean absolute error was 0.18 eV (20% of the mean size) in rev-vdW-DF2, 0.33 (37%) in r²SCAN+rVV10, 0.18 (21%) in optB88-vdW and 0.27 (30%) in RPBE. These are too few for a pass.", "A lower arrangement may exist. A fragment that is no step's reactant has seldom had such a start.", "Of 161 random states and tops on covered faces, a search twice as long from another seed found one lower by over 0.1 eV for 29 (18%), by 1.12 eV at most, and only a higher one for 25. It found one for 1 of the 2 that had none.", "In 14 random cases with no spin in the narrower cells, VASP's r²SCAN+rVV10 gave the saddles' heights over their two ends within 0.008 eV of this program's on average (1.0% of their mean size), and 0.04 eV at worst."], "outcome": "The top is a saddle that was converged on DFT's forces, with a negative curvature along its mode. DFT relaxations from its two sides gave the structures before and after it. Those could stop at 0.05 eV/Å, so either may be a shelf and no true minimum.", "top_above_the_reactants_eV": {"covered": {"rev-vdW-DF2": 0.4, "r²SCAN+rVV10": 0.4, "optB88-vdW": 0.43, "RPBE": 0.55, "range": "0.15 eV, 34% of their mean size (0.03 eV without RPBE)"}, "clean": {"rev-vdW-DF2": 0.22, "r²SCAN+rVV10": 0.23, "optB88-vdW": 0.24, "RPBE": 0.29}}, "top_above_the_free_molecule_eV": {"covered": {"rev-vdW-DF2": -0.5, "r²SCAN+rVV10": -0.64, "optB88-vdW": -0.38, "RPBE": 0.74, "range": "1.38 eV, 244% of their mean size (0.26 eV without RPBE)", "signs": "differ, but only by RPBE's"}, "clean": {"rev-vdW-DF2": -1.36, "r²SCAN+rVV10": -1.46, "optB88-vdW": -1.19, "RPBE": -0.61}}, "top_above_the_products_eV": {"covered": {"rev-vdW-DF2": 0.43, "r²SCAN+rVV10": 0.39, "optB88-vdW": 0.44, "RPBE": 0.5, "range": "0.11 eV, 25% of their mean size (0.05 eV without RPBE)"}, "clean": {"rev-vdW-DF2": 0.13, "r²SCAN+rVV10": 0.14, "optB88-vdW": 0.11, "RPBE": 0.05}}, "reaction_energy_eV": {"covered": {"rev-vdW-DF2": -0.03, "r²SCAN+rVV10": 0.02, "optB88-vdW": -0.01, "RPBE": 0.05, "range": "0.08 eV, of values near zero (0.05 eV without RPBE)", "signs": "too near zero to tell"}, "clean": {"rev-vdW-DF2": 0.08, "r²SCAN+rVV10": 0.09, "optB88-vdW": 0.13, "RPBE": 0.23}}, "rise_of_the_top_from_the_clean_face_eV": {"rev-vdW-DF2": 0.86, "r²SCAN+rVV10": 0.82, "optB88-vdW": 0.82, "RPBE": 1.35, "range": "0.53 eV, 55% of their mean size (0.04 eV without RPBE)", "signs": "agree"}, "entrance": "PET-MAD pressed the molecule through the layer onto the slab and lifted it off in several ways, and DFT relaxed only the highest point of the lowest one or two, with the height of its centre held and springs that keep its bonds from stretching far, which can raise it. A point whose layer then moved by over 0.8 Å is passed over, so the easiest way in may be lower. It lay 4.8 Å from the slab, and at -0.15 eV against the free molecule in rev-vdW-DF2. So no clear barrier over the gas was seen, but the potential may hide one further in.", "rates": {"about": "By transition-state theory, at kT/h over the highest in free energy of the top and the two sides, with no tunnelling, diffusion or count of equivalent paths. Where two fragments meet, a constant is per site, and is to be multiplied by both coverages. The adsorbate's atoms vibrate harmonically on a rigid slab, with imaginary modes and those under 50 cm⁻¹ raised to that, which understates the entropy of what is loosely bound. They leave out the layer's own vibrations and the entropy of its arrangements.", "°C": [200, 300, 400], "forward": {"rev-vdW-DF2_zero_point_change_to_the_top_eV": -0.04, "rev-vdW-DF2_prefactor_over_the_top_at_300_°C_per_s": "2.7e+12", "log10_rate_constant_per_s": {"rev-vdW-DF2": [8.6, 9.3, 9.8], "r²SCAN+rVV10": [8.5, 9.2, 9.7], "optB88-vdW": [8.2, 8.9, 9.5], "RPBE": [7.0, 8.0, 8.7], "range": [1.6, 1.3, 1.1], "range_without_RPBE": [0.4, 0.4, 0.3]}}, "backward": {"rev-vdW-DF2_zero_point_change_to_the_top_eV": 0.01, "rev-vdW-DF2_prefactor_over_the_top_at_300_°C_per_s": "1.7e+12", "log10_rate_constant_per_s": {"rev-vdW-DF2": [7.6, 8.4, 8.9], "r²SCAN+rVV10": [8.0, 8.8, 9.3], "optB88-vdW": [7.4, 8.3, 8.8], "RPBE": [6.9, 7.8, 8.4], "range": [1.1, 1.0, 0.9], "range_without_RPBE": [0.6, 0.5, 0.5]}}, "from_the_gas": {"about": "Of an ideal gas that is trapped at every collision, and then either leaves or takes this step, on 15 sites a nm². It assumes a free way to where the path begins, which may be a ready hole in the layer, so the real chance may be orders of magnitude lower.", "collisions_per_site_and_s_at_10_Pa": [9900.0, 9000.0, 8300.0], "log10_chance_per_collision_if_the_way_in_is_free": {"rev-vdW-DF2": [-0.1, -0.5, -0.9], "r²SCAN+rVV10": [0.0, -0.1, -0.2], "optB88-vdW": [-0.9, -1.4, -1.8], "RPBE": [-12.7, -11.2, -10.1], "range": [12.7, 11.1, 9.9], "range_without_RPBE": [0.9, 1.3, 1.6]}}}, "in_rev-vdW-DF2": {"apart": {"SiH3Cl*": "Si to 2 Mo and 2 Si; H to 1 Mo (×2)", "Cl*": "Cl to 1 Mo and 1 Si", "SiH3*": "Si to 3 Mo and 1 Si; H to 1 Mo"}, "along_the_path": {"before": {"eV_against_the_top_on_the_structures_mesh": -0.38, "parting_Si1–Cl5_Å": 2.1, "bonded": "Si to 2 Mo and 2 Si; H to 1 Mo (×2)"}, "top": {"eV_against_the_top_on_the_structures_mesh": 0.0, "parting_Si1–Cl5_Å": 2.59, "bonded": "Si to 2 Mo and 2 Si; H to 1 Mo (×2); Cl to 1 Si"}, "after": {"eV_against_the_top_on_the_structures_mesh": -0.35, "parting_Si1–Cl5_Å": 3.38, "bonded": "Si to 2 Mo and 2 Si; H to 1 Mo (×2); Cl to 1 Mo and 1 Si"}}, "at_the_top": {"bonds_to_the_slab_Å": {"Si1–Mo(s)": [2.5, 2.53], "Si1–Si(s)": [2.54, 2.68], "H2–Mo(s)": [1.8], "H3–Mo(s)": [1.81], "Cl5–Si(s)": [2.32]}, "own_bonds_Å": {"Si1–H2": 1.72, "Si1–H3": 1.74, "Si1–H4": 1.48, "Si1–Cl5": 2.59}, "bader_charge_e": -0.64, "bader_charges_e": {"Si1": 1.52, "H2": -0.48, "H3": -0.47, "H4": -0.58, "Cl5": -0.64}, "work_function_eV": {"the_layer_alone": 5.36, "with_it": 5.19}, "wavenumbers_cm-1": "111i 109 138 204 233 336 533 559 625 705 1012 1089 1567 1597 2222", "to_the_nearest_spectators_Å": ["Cl5–F(l) 2.97", "Si1–F(l) 3.17", "H2–F(l) 3.42"], "structure_Å": "Si1 0.00 0.00 1.51; H2 0.61 -1.59 1.30; H3 -0.39 1.69 1.40; H4 -0.38 -0.14 2.93; Cl5 2.46 0.30 2.24; Mo(s) 0.46 -1.43 -0.49; Mo(s) -0.32 1.63 -0.41; Si(s) -1.95 -0.53 -0.03; Si(s) 2.08 0.77 0.01; F(l) 2.38 3.27 2.24; F(l) -2.70 0.87 2.94; F(l) 0.27 -4.84 2.32"}}, "notes": ["In RPBE the reactant lies above the free molecule at this structure, so barriers and rates from that state mean little there."], "run_times": ["a search for a fragment's layers with the learned potential PET-MAD (120 atoms): 2,661 s on 16 vCPUs (AMD EPYC).", "anneals by molecular dynamics, and relaxations with a learned potential, and not DFT (92 atoms): 115 s on one shared H100.", "relaxations with a learned potential, and not DFT (92 atoms): 2 s on one shared H100.", "rev-vdW-DF2 relaxation of a slab in our DFT code, 5 runs (92 atoms): 112 to 451 s each on 16 vCPUs (AMD EPYC, Intel Xeon).", "rev-vdW-DF2 single point on a slab in our DFT code, with a search for lower electronic states, 3 runs (92 to 97 atoms): 21 to 712 s each on 16 vCPUs (AMD EPYC, Intel Xeon).", "a search for a fragment's poses with the learned potential PET-MAD (77 atoms): 253 s on 16 vCPUs (AMD EPYC).", "a search for a step's saddles with the learned potential PET-MAD, 3 runs (77 to 97 atoms): 571 to 2,377 s each on 16 vCPUs (AMD EPYC, Intel Xeon).", "a search for a fragment's poses among spectators with the learned potential PET-MAD (97 atoms): 1,364 s on 16 vCPUs (Intel Xeon).", "rev-vdW-DF2 search for a saddle and its ends in our DFT code, with the learned potential PET-MAD choosing the steps, 2 runs (97 atoms): 1,252 to 2,494 s each on 16 vCPUs (Intel Xeon).", "r²SCAN+rVV10 single point on a slab in our DFT code, with a search for lower electronic states, 2 runs (92 to 97 atoms): 239 to 580 s each on 16 vCPUs (AMD EPYC, Intel Xeon).", "optB88-vdW single point on a slab in our DFT code, with a search for lower electronic states, 2 runs (92 to 97 atoms): 75 to 158 s each on 16 vCPUs (AMD EPYC, Intel Xeon).", "RPBE single point on a slab in our DFT code, with a search for lower electronic states, 2 runs (92 to 97 atoms): 72 to 80 s each on 16 vCPUs (AMD EPYC, Intel Xeon).", "rev-vdW-DF2 force constants of an adsorbate by finite differences in our DFT code (97 atoms): 987 s on 16 vCPUs (Intel Xeon)."]}